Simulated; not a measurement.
{"material": "amorphous Si₇₁Y₂₀La₉ oxynitride with 32% N", "family": "silicate glasses and oxynitrides", "design": {"base": "Si", "second": "Y", "second_percent": 20, "third": "La", "third_percent": 9, "fourth": null, "fourth_percent": 0, "nitrogen": 32}, "nominal_atomic_percent": {"La": 3.46, "N": 19.69, "O": 41.84, "Si": 27.32, "Y": 7.69}, "method": "One cell of this glass, which learned potentials quenched from the melt and DFT then relaxed. One cell's values scatter about the glass's. Springs kept the hot anions from pairing. So fast a quench leaves more disorder than a real glass has, and the composition may really crystallise or unmix. VASP then calculated the cells in r²SCAN+rVV10 at one k-point, without spin. A cell counts as relaxed if no force is over 0.15 eV/Å. A learned potential proposes how the ions follow a strain or a field, and directions in which it slides are pinned. That can leave one cell's modulus a fifth too high. The moduli are Voigt's averages, an upper bound. Neighbours are counted within 1.32 times the cation's usual distance to its three nearest anions, and their means are over the cations. The mean bond length averages each kind of bond's median. The formation energy is from the elements' crystals and molecules, whose runs had their own cutoff and k-meshes, with no correction. The electrons' responses are plain r²SCAN's. The spectrum is of independent electrons on a finer mesh, with the empty bands raised by HSE06's shift. Tauc's line is fitted where α is 30,000 to 200,000 per cm, and no gap is given where it ends well below the cells' lowest transitions. The index is at 633 nm, from ε∞ in a finite field, with that spectrum's dispersion.", "check_against_measurements": {"summary": "Against measurements on dense films and bulk glasses of oxides and oxynitrides, this method's mean error, and its root-mean-square error in a change, were: density 1% low and 5% (45 cases); Young's modulus 18% low and 21% (29 cases); index 1% high and 3% (34 cases); dielectric constant κ 3% low and 37% (76 cases); Tauc gap 13% low and 23% (31 cases, and 1 with no value). Over amorphous materials of all sorts, they were 1% high and 2% for 50 bond lengths, and 1% high and 13% for 53 coordination numbers. No formation energy or thermal conductivity was compared.", "properties": {"density": {"bar": "met", "least_change_taken_as_resolved": "12%"}, "Young's modulus": {"bar": "missed, with an error in a change of 21% (23% among films), against a bar of 11% and 64% for predicting no change", "least_change_taken_as_resolved": "26%"}, "refractive index": {"bar": "missed, with an error in a change of 4.1% among films, against a bar of 3.5% and 19% for predicting no change", "least_change_taken_as_resolved": "7%"}, "dielectric constant κ": {"bar": "missed, with an error in a change of 37% (45% among films), against a bar of 15% and 90% for predicting no change", "least_change_taken_as_resolved": "45%"}, "Tauc gap": {"bar": "missed, with an error in a change of 23%, against a bar of 9% and 39% for predicting no change", "least_change_taken_as_resolved": "26%"}, "mean bond length": {"bar": "missed, with an error in a change of 2.7% among films, against a bar of 2% and 22% for predicting no change", "least_change_taken_as_resolved": "4%"}, "mean coordination number": {"bar": "missed, with an error in a change of 13% (15% among films), against a bar of 10% and 69% for predicting no change", "least_change_taken_as_resolved": "17%"}}}, "atoms_in_the_cell": {"La": 3, "N": 19, "O": 42, "Si": 27, "Y": 8}, "density_g_per_cm3": 3.706, "youngs_modulus_gpa": 119.338, "mean_coordination": 4.711, "mean_bond_length_angstrom": 1.96, "formation_energy_ev_per_atom": -2.592, "bulk_modulus_gpa": 89.303, "shear_modulus_gpa": 46.716, "failures": [], "structure_from_the_learned_potential": {"cubic_cell_side_angstrom": 10.838, "positions_angstrom": {"La": [[4.318, 6.982, 2.424], [8.125, 2.631, 2.961], [1.309, 1.851, 4.787]], "N": [[6.017, 6.557, 6.879], [6.32, 9.934, 10.685], [10.524, 8.373, 8.913], [0.809, 5.231, 2.051], [2.46, 3.701, 3.759], [8.473, 0.14, 9.169], [5.197, 7.855, 9.436], [6.703, 2.404, 8.339], [10.416, 6.655, 10.693], [4.71, 8.938, 6.591], [1.28, 10.535, 2.272], [4.631, 2.069, 0.576], [3.697, 8.969, 0.932], [4.067, 4.986, 5.38], [1.635, 6.336, 4.542], [7.981, 7.96, 10.048], [3.599, 0.91, 2.825], [5.525, 3.127, 3.207], [9.674, 1.915, 1.4]], "O": [[5.805, 0.351, 6.892], [6.623, 4.656, 5.093], [8.77, 2.952, 9.716], [7.26, 1.501, 0.216], [1.91, 9.377, 7.607], [4.134, 10.546, 9.535], [10.289, 10.334, 7.134], [6.305, 0.767, 2.318], [1.003, 9.064, 0.234], [10.166, 7.318, 3.227], [3.402, 2.093, 9.035], [3.403, 4.761, 1.308], [6.508, 5.482, 10.086], [0.728, 5.624, 8.068], [6.156, 7.257, 1.162], [0.294, 8.015, 6.224], [8.947, 6.178, 8.227], [2.695, 10.647, 5.215], [1.808, 1.619, 6.944], [9.806, 2.511, 4.672], [2.162, 7.185, 9.693], [2.674, 4.623, 9.291], [3.563, 8.86, 3.726], [8.928, 4.168, 6.582], [5.008, 4.514, 8.048], [8.369, 10.154, 1.643], [9.124, 4.509, 1.095], [6.242, 7.08, 4.001], [6.974, 9.08, 7.933], [8.38, 6.678, 5.304], [9.804, 1.931, 7.352], [1.692, 2.557, 1.67], [1.783, 7.701, 2.221], [0.142, 0.995, 9.413], [0.159, 3.914, 10.561], [7.618, 1.947, 5.775], [5.142, 2.634, 5.941], [7.331, 9.43, 5.217], [2.37, 0.674, 0.19], [5.243, 10.678, 4.505], [3.216, 6.457, 7.386], [1.335, 4.127, 6.095]], "Si": [[9.64, 3.103, 0.274], [0.795, 6.67, 3.073], [0.736, 7.79, 10.131], [9.925, 0.574, 8.275], [2.233, 1.015, 1.782], [4.711, 9.246, 10.461], [7.682, 1.706, 9.501], [4.553, 5.553, 6.933], [2.339, 4.827, 4.973], [10.601, 5.231, 0.724], [0.329, 9.017, 7.477], [9.344, 7.189, 9.394], [5.913, 9.922, 5.781], [2.095, 9.164, 1.51], [3.737, 1.159, 10.312], [7.483, 9.518, 9.427], [5.649, 8.096, 7.736], [2.166, 4.077, 2.158], [3.748, 10.458, 3.968], [2.175, 5.979, 8.61], [6.311, 1.879, 6.791], [9.059, 2.655, 6.098], [7.055, 0.07, 1.037], [5.222, 3.779, 4.734], [6.811, 6.299, 5.305], [6.489, 7.079, 10.443], [4.973, 1.829, 2.252]], "Y": [[8.19, 8.236, 3.649], [3.363, 0.212, 7.4], [2.573, 8.239, 5.69], [10.373, 5.908, 6.25], [4.531, 4.049, 10.239], [10.353, 10.817, 0.651], [7.324, 4.694, 8.155], [1.285, 3.049, 8.429]]}}, "structure_relaxed_by_dft": {"cubic_cell_side_angstrom": 10.817, "positions_angstrom": {"La": [[4.304, 6.948, 2.427], [8.101, 2.678, 2.948], [1.32, 1.843, 4.761]], "N": [[6.017, 6.543, 6.868], [6.301, 9.918, 10.66], [10.504, 8.373, 8.898], [0.814, 5.22, 2.047], [2.468, 3.695, 3.75], [8.448, 0.144, 9.15], [5.189, 7.832, 9.422], [6.664, 2.399, 8.337], [10.403, 6.653, 10.672], [4.706, 8.911, 6.57], [1.271, 10.512, 2.284], [4.61, 2.056, 0.576], [3.697, 8.95, 0.944], [4.067, 4.985, 5.362], [1.653, 6.328, 4.523], [7.959, 7.938, 10.03], [3.58, 0.914, 2.828], [5.532, 3.125, 3.194], [9.653, 1.918, 1.404]], "O": [[5.8, 0.338, 6.897], [6.614, 4.634, 5.105], [8.743, 2.957, 9.695], [7.238, 1.5, 0.225], [1.912, 9.36, 7.598], [4.113, 10.512, 9.513], [10.268, 10.324, 7.109], [6.267, 0.745, 2.317], [1.011, 9.063, 0.235], [10.146, 7.3, 3.208], [3.38, 2.08, 9.012], [3.406, 4.756, 1.305], [6.509, 5.458, 10.063], [0.729, 5.634, 8.052], [6.139, 7.227, 1.168], [0.293, 8.002, 6.205], [8.936, 6.169, 8.205], [2.676, 10.621, 5.206], [1.786, 1.602, 6.924], [9.792, 2.488, 4.659], [2.17, 7.188, 9.673], [2.675, 4.616, 9.275], [3.557, 8.841, 3.718], [8.918, 4.163, 6.559], [4.998, 4.492, 8.022], [8.35, 10.118, 1.644], [9.102, 4.51, 1.078], [6.219, 7.056, 3.994], [6.97, 9.045, 7.912], [8.374, 6.646, 5.274], [9.789, 1.944, 7.352], [1.677, 2.555, 1.671], [1.779, 7.685, 2.208], [0.14, 0.993, 9.405], [0.169, 3.906, 10.531], [7.597, 1.942, 5.782], [5.111, 2.611, 5.925], [7.331, 9.427, 5.19], [2.352, 0.664, 0.191], [5.223, 10.679, 4.518], [3.219, 6.449, 7.368], [1.339, 4.12, 6.087]], "Si": [[9.628, 3.099, 0.266], [0.801, 6.655, 3.066], [0.741, 7.791, 10.112], [9.903, 0.576, 8.261], [2.216, 1.015, 1.781], [4.698, 9.218, 10.442], [7.654, 1.705, 9.488], [4.556, 5.543, 6.913], [2.341, 4.819, 4.964], [10.587, 5.23, 0.72], [0.329, 9.007, 7.456], [9.326, 7.184, 9.374], [5.91, 9.9, 5.772], [2.096, 9.152, 1.516], [3.721, 1.148, 10.291], [7.464, 9.495, 9.41], [5.637, 8.07, 7.722], [2.164, 4.07, 2.152], [3.737, 10.442, 3.963], [2.18, 5.973, 8.595], [6.282, 1.871, 6.789], [9.043, 2.646, 6.086], [7.031, 0.064, 1.042], [5.208, 3.765, 4.724], [6.802, 6.279, 5.298], [6.479, 7.054, 10.428], [4.956, 1.826, 2.248]], "Y": [[8.173, 8.225, 3.612], [3.352, 0.221, 7.388], [2.574, 8.221, 5.684], [10.35, 5.901, 6.235], [4.534, 4.03, 10.209], [10.32, 10.796, 0.647], [7.322, 4.683, 8.139], [1.278, 3.052, 8.387]]}}, "run_times": ["melt and quench on the learned potential PET-MAD-S 1.6 (with VASP's single points, to correct its pressure), 6 runs (96 to 101 atoms): 3,329 to 4,010 s each on 4 vCPUs (Intel Xeon).", "r²SCAN+rVV10 relaxation in VASP, 6 runs (96 to 101 atoms): 235 to 679 s each on 16 vCPUs (AMD EPYC, Intel Xeon).", "r²SCAN response to a field in VASP, 4 runs (99 to 101 atoms): 1,369 to 2,401 s each on 16 vCPUs (AMD EPYC, Intel Xeon).", "r²SCAN response to a field in VASP (again, by damped steps, as the Born charges had missed their sum rule) (101 atoms): 3,091 s on 16 vCPUs (AMD EPYC).", "r²SCAN+rVV10 force constants in VASP, 4 runs (99 to 101 atoms): 530 to 1,521 s each on 16 vCPUs (AMD EPYC, Intel Xeon).", "r²SCAN+rVV10 elastic constants in VASP, 6 runs (96 to 101 atoms): 715 to 1,298 s each on 16 vCPUs (AMD EPYC, Intel Xeon).", "HSE06 levels in VASP, 4 runs (99 to 101 atoms): 227 to 305 s each on 16 vCPUs (AMD EPYC).", "r²SCAN optical spectrum in VASP, 4 runs (99 to 101 atoms): 486 to 620 s each on 16 vCPUs (Intel Xeon)."]}